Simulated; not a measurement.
{"formula": "C22H34MnN6O12", "space_group": "P-1", "property": "orbital make-up of the electronic states", "method": {"name": "r²SCAN+rVV10, with Löwdin's projections of the states", "program": "our DFT code", "known_error": "In our tests on 61 crystals, our DFT code and VASP agreed within 0.05 eV on a centre and 1 point on a share nine times in ten, but another choice of orbitals often changes a share by 10 to 60% of itself, and typically moves a centre by 0.1 eV, or by 0.3 for an early metal's d and 0.7 for a metal's p."}, "notes": ["Our DFT code projects the states on free atoms' orbitals, made orthogonal by Löwdin's method, and our own script averages over energy, so counts and shares are approximate.", "A shell's centre is the mean energy of the middle 80% of its filled states, over all its element's atoms, and its marks are the means around their 10% and 90% points. Its count includes its share of the bonds, so a formally empty shell has one too.", "Energies are from the valence-band top, and states are counted down to −12 eV. A shell may have gaps between its marks, so its centre is a mean and needn't be a level. Weight in a distant band can pull a mark far out, and the centre too.", "The shares of the highest filled and the lowest empty state are means over any states that are degenerate with them. Those within 0.3 eV can differ, since a flatter band nearby can outweigh that state.", "The rest of the states lies in shells that aren't named, such as most elements' outer s, or in no orbital, as between the atoms. Most metals' empty p shells aren't projected on, so their neighbours' counts and shares take in part of that weight.", "The remaining notes are on the crystal's structure and ground state.", "Without a U, the gap in r²SCAN+rVV10 of a compound with moments on an open d shell can be several times too narrow.", "r²SCAN+rVV10 can choose the wrong magnetic order, or give one to a crystal that really has none."], "caution": "Some of these results are doubtful; see the notes after them.", "structure": {"cell": {"a": 6.996, "b": 8.745, "c": 11.54, "alpha": 96.37, "beta": 99.88, "gamma": 109.28}, "sites": [["N", "2i", 0.0788, 0.2668, 0.0516], ["N", "2i", 0.1215, 0.5047, 0.1592], ["N", "2i", 0.4707, 0.7024, 0.4511], ["H", "2i", 0.0503, 0.3545, 0.7897], ["H", "2i", 0.0425, 0.5353, 0.6403], ["H", "2i", 0.1101, 0.7173, 0.8226], ["H", "2i", 0.0643, 0.6745, 0.4243], ["H", "2i", 0.1886, 0.1838, 0.3786], ["H", "2i", 0.2224, 0.7417, 0.2516], ["H", "2i", 0.2694, 0.5102, 0.5101], ["H", "2i", 0.3108, 0.3625, 0.9518], ["H", "2i", 0.3189, 0.4616, 0.3678], ["H", "2i", 0.2916, 0.0094, 0.271], ["H", "2i", 0.3625, 0.6614, 0.0886], ["H", "2i", 0.3709, 0.0577, 0.9583], ["H", "2i", 0.4256, 0.5859, 0.7611], ["H", "2i", 0.4255, 0.1544, 0.0901], ["H", "2i", 0.464, 0.7642, 0.7326], ["H", "2i", 0.4889, 1.0046, 0.7235], ["H", "2i", 0.4873, 0.7943, 0.5187], ["Mn", "1a", 0, 0, 0], ["C", "2i", 0.0157, 0.3406, 0.1358], ["C", "2i", 0.0764, 0.0261, 0.6242], ["C", "2i", 0.0904, 0.578, 0.3673], ["C", "2i", 0.1073, 0.1018, 0.4323], ["C", "2i", 0.0938, 0.6268, 0.2451], ["C", "2i", 0.1449, 0.0442, 0.7571], ["C", "2i", 0.1863, 0.1288, 0.5549], ["C", "2i", 0.2311, 0.3892, 0.0193], ["C", "2i", 0.2586, 0.5376, 0.0851], ["C", "2i", 0.2879, 0.5536, 0.426], ["C", "2i", 0.3756, 0.2771, 0.6081], ["O", "2i", -0.0019, 0.9713, 0.1861], ["O", "2i", 0.331, 0.0673, 0.8018], ["O", "2i", 0.3356, 0.0505, 0.0368], ["O", "2i", 0.3791, 0.3758, 0.6945], ["O", "2i", 0.4103, 0.6904, 0.7867], ["O", "2i", 0.432, 0.0469, 0.3203]], "relaxed_in": "r²SCAN+rVV10", "starting_structure": "a measured one from the Crystallography Open Database"}, "values": {"filled_shells": {"N 2p": {"electrons_per_atom": 3.4, "centre_eV": -6.45, "lower_mark_eV": -11.4, "upper_mark_eV": -2.9}, "H 1s": {"electrons_per_atom": 0.5, "centre_eV": -7.81, "lower_mark_eV": -10.9, "upper_mark_eV": -5.0}, "Mn 3d": {"electrons_per_atom": 5.2, "centre_eV": -1.92, "lower_mark_eV": -4.9, "upper_mark_eV": -0.2}, "C 2p": {"electrons_per_atom": 2.5, "centre_eV": -6.82, "lower_mark_eV": -10.5, "upper_mark_eV": -2.9}, "O 2p": {"electrons_per_atom": 4.9, "centre_eV": -5.53, "lower_mark_eV": -9.5, "upper_mark_eV": -3.0}}, "shares_within_0.3_eV_of_the_valence_band_top_percent": {"Mn 3d": 64, "N 2p": 14, "O 2p": 10, "C 2p": 2, "H 1s": 1, "the rest": 9}, "shares_within_0.3_eV_of_the_conduction_band_bottom_percent": {"C 2p": 73, "O 2p": 17, "N 2p": 4, "Mn 3d": 1, "H 1s": 1, "the rest": 4}, "shares_of_the_highest_filled_state_percent": {"Mn 3d": 64, "N 2p": 14, "O 2p": 11, "C 2p": 2, "H 1s": 1, "the rest": 9}, "shares_of_the_lowest_empty_state_percent": {"C 2p": 73, "O 2p": 16, "N 2p": 4, "Mn 3d": 2, "H 1s": 1, "the rest": 5}, "other_spins_edge_below_the_valence_band_top_eV": 1.72, "other_spins_edge_above_the_conduction_band_bottom_eV": 0.02, "top_and_bottom_have_opposite_spins": true}, "ground_state": {"method": "r²SCAN+rVV10", "program": "our DFT code", "energy_above_hull_meV_per_atom": 138, "magnetic_order": "ferromagnetic", "kind_of_order_is_decided_in_this_method": false}, "notes_on_the_results": {"notes": ["What a shell has below the lowest energy that is counted, as in the 2s bands of N, O and F, is left out, so its count can be short. That limit may run through a band here, so the marks and centres of N 2p, H 1s and C 2p may depend on it.", "The remaining notes are on the crystal's structure and ground state.", "Its volume ends 7% smaller than in the measured structure from which it began. The calculation leaves out thermal and zero-point expansion.", "The magnetic order is undecided, since the lowest states are too close to rank with confidence.", "The gap depends on the order: in r²SCAN+rVV10 and on the same k-points, another state, with opposed spins and no net moment, has a gap that is 0.06 eV wider."]}, "run_times": {"this_property": ["Our DFT code, r²SCAN+rVV10 single point with density of states (75 atoms, 36 k-points, 315-point k-mesh for the density of states, spin-polarised): 6.5 min on 16 vCPUs (AMD EPYC)."]}}